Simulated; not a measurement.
{"formula": "CoP4", "space_group": "P2_1/c", "property": "plasma frequency and Fermi velocity", "method": {"name": "r²SCAN", "program": "The DFT code and BoltzTraP2 26.3.1", "known_error": "In our tests on 28 metals, its plasma frequencies missed the measured ones by 13% in the median and were mostly too high, most of all in the magnets Fe and FeSn, at 1.7 and 2.6 times the measured."}, "notes": ["BoltzTraP2 interpolated the bands from 1494 irreducible k-points. The sums over the Fermi surface are at 300 K, without spin–orbit coupling. The plasma frequency is Drude's, unscreened. All electrons are taken to have one mean free path λ, which isn't calculated. Correlations that make electrons heavier are left out.", "These are the figures of the magnetic order that is given, and can change much with that order.", "The remaining notes are on the crystal's structure and ground state.", "r²SCAN puts the magnetic metals Cr, Fe and Co too low in energy beside many of their compounds, so one that has been made can seem unstable, most of all where that element is among its competing phases."], "caution": "Some of these results are doubtful; see the notes after them.", "values": {"plasma_frequency_eV": 0.75, "rms_fermi_velocity_1e5_m_per_s": 2.53, "resistivity_times_mean_free_path_1e-16_ohm_m2": 241, "lowest_plasma_frequency_eV": 0.51, "highest_plasma_frequency_eV": 1.0, "resistivity_times_mean_free_path_along_best_axis_1e-16_ohm_m2": 145, "resistivity_times_mean_free_path_along_worst_axis_1e-16_ohm_m2": 409}, "structure": {"cell": {"a": 4.701, "b": 4.669, "c": 6.686, "beta": 100.18}, "sites": [["Co", "2a", 0, 0, 0], ["P", "4e", 0.21, 0.1902, 0.7486], ["P", "4e", 0.3755, 0.6571, 0.0797]], "relaxed_in": "r²SCAN", "starting_structure": "a calculated one from the Alexandria database"}, "ground_state": {"method": "r²SCAN", "program": "dft", "energy_above_hull_meV_per_atom": 102, "magnetic_order": "antiferromagnetic"}, "notes_on_the_results": {"notes": ["The plasma frequency is 1.00 eV along a, 0.64 along b and 0.51 normal to the ab plane, with a root mean square of 0.75. On their own k-mesh, these sums have 0.048 states per eV and atom at the Fermi level.", "The resistivity times λ is 145 × 10⁻¹⁶ Ω m² along a, 320 along b and 409 normal to the ab plane, with a harmonic mean of 241.", "In this method it has few carriers, whose number rests on a slight overlap of the bands, so these figures are only rough.", "The remaining notes are on the crystal's structure and ground state.", "Only some starts reach its moments, and DFT often gives such a metal moments that the real one lacks, so this one's may not be real.", "The ground state's bands, in r²SCAN, touch or overlap only slightly, and that functional can close a real gap."]}, "run_times": {"this_property": ["r²SCAN single point with band energies, 9 runs (20 atoms, 336 k-points, spin-polarised): from 25 s (bands at 207 k-points) to 63 s (bands at 498 k-points) on 16 vCPUs (AMD EPYC), summing to 7.0 min.", "BoltzTraP2, band interpolation and Boltzmann transport, 4 runs (20 atoms, 10 bands): from 3 s (77 irreducible k-points) to 12 s (1,494 irreducible k-points) on 4 vCPUs (AMD EPYC), summing to 22 s.", "Together these used 1.9 vCPU-hours."]}}